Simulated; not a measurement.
{"formula": "Li5HgCd4", "space_group": "P4/mmm", "property": "optical response and colour of a metal", "method": {"name": "r²SCAN", "program": "dft", "known_error": "In our tests on 21 metals, its reflectance near 633 nm missed the measured one by 4 percentage points in the median, but by 19 to 28 in copper, TiN and AuAl₂, and in an earlier test by 38 in VN."}, "notes": ["The spectrum is that of independent particles, without local fields or spin–orbit coupling. The free electrons' damping isn't calculated, but taken as 0.1 eV. The transitions between bands are smeared by 0.1 eV, and their lifetimes, which would smooth peaks and dips, are left out.", "A reflectance is a flat surface's at normal incidence, and the colour is that of its mirror reflection in daylight. They and ε are means over polarisations. The film is free-standing and has that mean ε, and the sunlight is AM1.5G. The sphere is far smaller than the wavelength, and a value for a range is a mean over photon energy. The dip is the lowest clear local minimum from 390 to 750 nm, and its place is only rough.", "The lowest plasmon is taken as the first energy at which ε₁ rises through zero with an ε₂ under 2, or under 5 if that zero is sharp. The strongest peak of energy loss can lie far higher. Over 8 eV ε₁ often grazes zero, so the plasmon can be many eV wide, and another zero could have counted. Its energy hasn't been tested against measurement."], "values": {"unscreened_plasma_energy_of_free_electrons_eV": 7.76, "polarisation_of_plasmon_and_onset": "none, as they are those of the mean ε", "lowest_plasmon_eV": 8.58, "interband_onset_eV": null, "reflectance_percent": {"450 nm": 84, "550 nm": 80, "633 nm": 79, "650 nm": 80}, "permittivity_at_633_nm": {"ε1": -20, "ε2": 14}, "dip_in_reflectance": {"wavelength_nm": 600, "reflectance_percent": 78}, "interband_ε2": {"0.5 eV": 38, "0.75 eV": 20, "1 eV": 22, "1.25 eV": 22, "1.5 eV": 21, "2 eV": 13, "3 eV": 3.4, "5 eV": 1.3}, "plasmonic_quality_−ε1/ε2_at_633_nm": 1.5, "colour_CIELAB": {"L*": 92, "a*": -1, "b*": -2, "C*": 3}, "sunlight_absorbed_by_an_opaque_piece_percent": 17, "daylight_through_a_10_nm_film_percent": 24, "width_of_hyperbolic_range_eV": 0.0, "absorption_of_a_small_sphere_in_water_um2_per_um3": {"400 to 700 nm": 10, "700 to 1350 nm": 2.5}, "mean_interband_ε2_from_800_to_2500_nm": 23}, "structure": {"cell": {"a": 3.312, "c": 16.239}, "sites": [["Li", "1a", 0, 0, 0], ["Li", "2g", 0, 0, 0.2012], ["Li", "2g", 0, 0, 0.4041], ["Hg", "1d", 0.5, 0.5, 0.5], ["Cd", "2h", 0.5, 0.5, 0.1], ["Cd", "2h", 0.5, 0.5, 0.3011]], "relaxed_in": "r²SCAN", "starting_structure": "a calculated one from the Alexandria database"}, "ground_state": {"method": "r²SCAN", "program": "dft", "energy_above_hull_meV_per_atom": 16, "magnetic_order": "none"}, "notes_on_the_results": {"notes": ["The free electrons' plasma energy is 7.76 eV (7.7 across c and 7.8 along c). With the transitions between bands, the lowest plasmon lies at 8.58 eV, where the mean ε₁ rises through zero and ε₂, with the free electrons' part, is 0.76.", "Up to 8 eV, the mean ε₂ of the transitions between bands has a local peak of 2.3 at 5.8 eV. It is already over 1 at 0.3 eV, the lowest energy that is looked at, so no onset is given. A clear window, in which it stays under 1 just above the plasmon, is looked for only where the plasmon lies under 5 eV.", "Between 0.5 and 5 eV, a small sphere of it in water absorbs with its most prominent peak at 4.44 eV, where its cross-section for each volume is 380 μm² per μm³ and ε is −3.5 + 1.2i. The sphere's plasmon needs ε₁ near −3.5 and a small ε₂."]}, "run_times": {"this_property": ["r²SCAN single point with independent-particle optics (10 atoms, 324 k-points, 162-point k-mesh for the optics, 113 bands, k·p interpolation between the k-points): 41 s on 4 vCPUs (AMD EPYC)."]}}